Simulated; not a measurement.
{"formula": "CoSCl", "space_group": "C2/m", "property": "orbital make-up of the electronic states", "method": {"name": "r²SCAN+rVV10, with Löwdin's projections of the states", "program": "our DFT code", "known_error": "In our tests on 61 crystals, our DFT code and VASP agreed within 0.05 eV on a centre and 1 point on a share nine times in ten, but another choice of orbitals often changes a share by 10 to 60% of itself, and typically moves a centre by 0.1 eV, or by 0.3 for an early metal's d and 0.7 for a metal's p."}, "notes": ["Our DFT code projects the states on free atoms' orbitals, made orthogonal by Löwdin's method, and our own script averages over energy, so counts and shares are approximate.", "A shell's centre is the mean energy of the middle 80% of its filled states, over all its element's atoms, and its marks are the means around their 10% and 90% points. Its count includes its share of the bonds, so a formally empty shell has one too.", "Energies are from the valence-band top, and states are counted down to −12 eV, or −17 for S 3p and Cl 3p. A shell may have gaps between its marks, so its centre is a mean and needn't be a level. Weight in a distant band can pull a mark far out, and the centre too.", "The shares of the highest filled and the lowest empty state are means over any states that are degenerate with them. Those within 0.3 eV can differ, since a flatter band nearby can outweigh that state.", "The rest of the states lies in shells that aren't named, such as most elements' outer s, or in no orbital, as between the atoms. Most metals' empty p shells aren't projected on, so their neighbours' counts and shares take in part of that weight."], "caution": "The crystal's structure or ground state is in some doubt; see the notes after the results.", "structure": {"cell": {"a": 12.412, "b": 3.235, "c": 5.839, "beta": 116.35}, "sites": [["Co", "4i", 0.2484, 0, 0.2387], ["S", "4i", 0.3525, 0, 0.0199], ["Cl", "4i", 0.1323, 0, 0.4652]], "relaxed_in": "r²SCAN+rVV10", "starting_structure": "a calculated one from the Open Quantum Materials Database"}, "values": {"filled_shells": {"Co 3d": {"electrons_per_atom": 7.6, "centre_eV": -1.53, "lower_mark_eV": -4.3, "upper_mark_eV": -0.4}, "S 3p": {"electrons_per_atom": 4.3, "centre_eV": -3.38, "lower_mark_eV": -5.7, "upper_mark_eV": -0.8}, "Cl 3p": {"electrons_per_atom": 5.4, "centre_eV": -4.21, "lower_mark_eV": -5.9, "upper_mark_eV": -1.7}}, "shares_within_0.3_eV_of_the_valence_band_top_percent": {"Co 3d": 66, "S 3p": 21, "Cl 3p": 10, "the rest": 2}, "shares_within_0.3_eV_of_the_conduction_band_bottom_percent": {"Co 3d": 61, "S 3p": 25, "Cl 3p": 8, "the rest": 5}, "shares_of_the_highest_filled_state_percent": {"Co 3d": 66, "S 3p": 24, "Cl 3p": 8, "the rest": 2}, "shares_of_the_lowest_empty_state_percent": {"Co 3d": 64, "S 3p": 26, "Cl 3p": 4, "the rest": 6}}, "ground_state": {"method": "r²SCAN+rVV10", "program": "our DFT code", "energy_above_hull_meV_per_atom": 71, "magnetic_order": "none"}, "notes_on_the_results": {"notes": ["The remaining notes are on the crystal's structure and ground state.", "At its size, the gap in r²SCAN+rVV10 is typically 20 to 40% too narrow, by our tests, and can be under half the real one."]}, "run_times": {"this_property": ["Our DFT code, r²SCAN+rVV10 single point with density of states (6 atoms, 320 k-points, 3,564-point k-mesh for the density of states): 19 s on 16 vCPUs (Intel Xeon)."]}}